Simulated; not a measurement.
{"formula": "Bi2MnTe4", "space_group": "C2/m", "property": "electric field gradients and quadrupole couplings", "method": {"name": "r²SCAN+rVV10", "program": "dft", "known_error": "In our tests on 74 crystals, none a known magnet or with a U, 83 quadrupole couplings lay typically 10% from the measured ones, but small ones can be far off, and in four salts with nearly degenerate d orbitals Fe's Mössbauer splittings were mostly 1.6 to 3 times too large."}, "notes": ["The gradients are for atoms at rest. Vzz is the tensor's principal value of largest size. A coupling is the size of eQVzz/h, for the isotope's tabulated quadrupole moment Q (Stone, IAEA, INDC(NDS)-0833, 2021, and for Bi arXiv:2503.19488). A site's number counts its element's sites in the structure's order. The gradients are calculated with harder PAW data than usual, which can change the gradients at elements other than Bi by about a tenth.", "Spin–orbit coupling is left out, which can move the gradients at and beside Bi and Te. In our tests it moved some heavy elements' by next to nothing, and Bi's in Bi₂Se₃ by over half.", "The gradients are those of the magnetic state, whose order, uneven filling of the orbitals or slight distortion can give a site a gradient or an asymmetry that the structure's symmetry forbids. Where it makes a site's atoms differ, the largest is given. An NQR line leaves out the hyperfine field of that order, which would split it.", "The remaining notes are on the crystal's structure and ground state.", "A non-collinear magnetic order, of which none was calculated, may be lower.", "The ground state's band edges weren't searched for again with spin–orbit coupling, so its gap with that may be too wide. The ground state's two gaps alone don't show whether spin–orbit coupling has inverted the bands.", "Without spin–orbit coupling, the gap in r²SCAN+rVV10 of a compound of Pb, Bi or Po can be far wider than the real one, as it is in PbTe and Bi₂Te₃.", "With spin–orbit coupling a gap in r²SCAN+rVV10 is usually too narrow, unless the bands are inverted, so it needn't be nearer the real one than the gap without.", "r²SCAN+rVV10 can choose the wrong magnetic order, or give one to a crystal that really has none."], "caution": "The crystal's structure or ground state is in some doubt; see the notes after the results.", "structure": {"cell": {"a": 14.202, "b": 4.324, "c": 16.332, "beta": 115.98}, "sites": [["Bi", "4i", 0.2228, 0, 0.3756], ["Bi", "4i", 0.3531, 0, 0.1377], ["Mn", "2a", 0, 0, 0], ["Mn", "2c", 0, 0, 0.5], ["Te", "4i", 0.0179, 0, 0.1772], ["Te", "4i", 0.168, 0, 0.6809], ["Te", "4i", 0.3411, 0, 0.9528], ["Te", "4i", 0.4051, 0, 0.5617]], "relaxed_in": "r²SCAN+rVV10", "starting_structure": "a guess, made by putting other elements into another crystal's structure, and relaxing or resizing it with learned potentials"}, "values": {"sites": {"Bi1": {"Vzz_1e21_V_per_m2": 2.69, "asymmetry": 0.35, "Vzz_axis": "towards a neighbouring Te", "isotope": "209Bi", "quadrupole_coupling_size_MHz": 27.4, "highest_NQR_line_MHz": 4.53}, "Bi2": {"Vzz_1e21_V_per_m2": -20.2, "asymmetry": 0.08, "Vzz_axis": "at 14° to its shortest bond (to Te)", "isotope": "209Bi", "quadrupole_coupling_size_MHz": 207, "highest_NQR_line_MHz": 34.4}, "Mn1": {"Vzz_1e21_V_per_m2": -3.89, "asymmetry": 0.05, "isotope": "55Mn", "quadrupole_coupling_size_MHz": 31.1, "highest_NQR_line_MHz": 9.32}, "Mn2": {"Vzz_1e21_V_per_m2": -2.72, "asymmetry": 0.14, "isotope": "55Mn", "quadrupole_coupling_size_MHz": 21.7, "highest_NQR_line_MHz": 6.48}, "Te1": {"Vzz_1e21_V_per_m2": -21.4, "asymmetry": 0.13}, "Te2": {"Vzz_1e21_V_per_m2": -23.9, "asymmetry": 0.11}, "Te3": {"Vzz_1e21_V_per_m2": 26.5, "asymmetry": 0.23}, "Te4": {"Vzz_1e21_V_per_m2": 11.9, "asymmetry": 0.46}}}, "ground_state": {"method": "r²SCAN+rVV10", "program": "dft", "energy_above_hull_meV_per_atom": 25, "magnetic_order": "antiferromagnetic"}, "notes_on_the_results": {"notes": ["By Löwdin's projections, Bi1's p orbital along the axis of Vzz holds 0.85 electrons, and the two across it 0.87 each on average; Bi2's p orbital along the axis of Vzz holds 0.91 electrons, and the two across it 0.85 each on average. These counts move charge from anions to cations, so they compare only between sites with like neighbours, and to about 0.03 electron. In our tests an imbalance of under 0.2 electron followed the gradient poorly.", "The remaining notes are on the crystal's structure and ground state.", "Another structure of this formula, a measured one (COD 7210230) in space group R-3m, lies 13 meV per atom below the crystal."]}, "run_times": {"this_property": ["r²SCAN+rVV10 single point with electric field gradients (28 atoms, 60 k-points, spin-polarised, 800 eV cutoff): 8.2 min on 16 vCPUs (AMD EPYC).", "r²SCAN+rVV10 single point (28 atoms, 60 k-points, spin-polarised): 83 s on 16 vCPUs (AMD EPYC).", "Together these used 2.5 vCPU-hours."]}}